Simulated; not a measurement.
{"formula": "Cs2KAg2Br7", "space_group": "I4/mmm", "property": "relaxed structure and formation energy", "method": {"name": "r²SCAN+rVV10", "program": "dft"}, "notes": ["A learned potential took the relaxation's first steps, and DFT finished it. No distortion of lower symmetry was looked for, except any that an order of spins or orbitals brings, so the crystal may be unstable against one.", "The hull is built from a list of measured and predicted phases of these elements, in the same method. Most of those were relaxed by a learned potential and then loosely by DFT, which in a few left the potential's cell as it was.", "In our tests the cohesive energies of 22 transition metals missed by 0.4 eV per atom on average, and a compound carries its elements' errors in proportion.", "The states at the Fermi level are averaged over about 0.1 eV.", "A label such as Br1 counts that element's sites, in the structure's order.", "The formation energy is relative to bcc Cs, bcc K, fcc Ag and solid Br₂.", "Our list of phases has no other structure of this formula, so none was compared."], "caution": "Some of these results are doubtful; see the notes after them.", "structure": {"cell": {"a": 5.36, "c": 27.704}, "sites": [["Cs", "4e", 0, 0, 0.1787], ["K", "2a", 0, 0, 0], ["Ag", "4e", 0, 0, 0.4047], ["Br", "2b", 0, 0, 0.5], ["Br", "4e", 0, 0, 0.3079], ["Br", "8g", 0, 0.5, 0.0877]], "relaxed_in": "r²SCAN+rVV10", "before_relaxation": {"source": "a calculated one from the Alexandria database", "space_group": "I4/mmm", "cell": {"a": 5.484, "c": 28.302}, "sites": [["Cs", "4e", 0, 0, 0.1784], ["K", "2a", 0, 0, 0], ["Ag", "4e", 0, 0, 0.405], ["Br", "2b", 0, 0, 0.5], ["Br", "4e", 0, 0, 0.3091], ["Br", "8g", 0, 0.5, 0.0875]]}}, "values": {"formation_energy_eV_per_atom": -1.218, "energy_above_hull_meV_per_atom": 31, "cohesive_energy_eV_per_atom": 2.82, "band_gap_eV": 0.0, "states_at_fermi_level_per_eV_per_atom": 0.18, "unenhanced_sommerfeld_coefficient_mJ_per_K2_per_mol_of_atoms": 0.42, "density_g_per_cm3": 4.51, "volume_Å3_per_atom": 33.16, "magnetic_order": "none", "dimensions_of_bonding": 3, "is_polar": false, "nearest_neighbours_Å": {"Ag–Br": 2.64, "Cs–Br": 3.58, "K–Br": 3.62}, "neighbours": {"Cs": "9 Br (1 at 3.58, 4 at 3.68 and 4 at 3.81 Å)", "K": "12 Br (8 at 3.62 and 4 at 3.79 Å) [KBr₁₂ cuboctahedron]", "Ag": "6 Br (1 at 2.64, 1 at 2.68 and 4 at 2.69 Å) [AgBr₆ octahedron, angles 86 to 94°]", "Br1": "2 Ag at 2.64 Å (180° apart) and 4 K at 3.79 Å", "Br2": "1 Ag at 2.68 Å and 5 Cs (1 at 3.58 and 4 at 3.81 Å)", "Br3": "2 Ag at 2.69 Å (171° apart), 2 K at 3.62 Å and 2 Cs at 3.68 Å"}, "lowest_mixture_of_other_formulas": [{"formula": "CsAgBr3", "space_group": "Pm-3m", "share_of_atoms": 0.833, "formation_energy_eV_per_atom": -1.103, "structure_is_from": "the Materials Project"}, {"formula": "KBr", "space_group": "Fm-3m", "share_of_atoms": 0.167, "formation_energy_eV_per_atom": -1.979, "structure_is_from": "the Materials Project"}], "energy_above_that_mixture_meV_per_atom": 31}, "notes_on_the_results": {"notes": ["Through its 6 Br, Ag shares corners with 5 Ag (Ag–Br–Ag 171 to 180°). That count leaves out Cs and K.", "No lower state came from starting with parallel or opposed spins.", "By the formula's charges, there are holes on its Ag or its anions, which r²SCAN+rVV10 may spread too far. So the real crystal may have moments or a gap, as most other salts with such holes do in our calculations."], "on_the_method": {"known_error": "On compounds with a large volume per atom in our tests, it missed measured formation enthalpies by 0.06 eV per atom and volumes by 1.7% on average. Its competing phases and elements may have used any of our builds. Put on one zero, their energies agreed within 0.13 meV per atom in nine of ten, but about one magnetic run in fifty ended in another state."}}, "run_times": {"relaxation_and_ground_state": ["The learned potential PET-MAD, first guess at the structure, which DFT may not use (12 atoms): 12 s on 4 vCPUs (AMD EPYC).", "r²SCAN+rVV10 single point, 7 runs (12 atoms): from 14 s (64 k-points, light settings) to 35 s (64 k-points, spin-polarised, light settings) on 4 vCPUs (Intel Xeon), summing to 2.9 min.", "r²SCAN+rVV10 single point, 9 runs: from 7 s (12 atoms, 243 k-points) to 20 s (24 atoms, 32 k-points, spin-polarised, light settings) on 16 vCPUs (Intel Xeon), summing to 2.1 min.", "r²SCAN+rVV10 relaxation (12 atoms, 100 k-points, 4 steps): 10 s on 16 vCPUs (Intel Xeon).", "r²SCAN+rVV10 single point with band energies (12 atoms, 128 k-points, bands at 65 k-points): 10 s on 16 vCPUs (Intel Xeon).", "Together these used 52 vCPU-minutes."]}}